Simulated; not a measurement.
{"formula": "MnRuPdSn", "space_group": "I-4m2", "property": "relaxed structure and formation energy", "method": {"name": "r²SCAN", "program": "dft", "known_error": "On magnetic metals in our tests, it missed measured formation enthalpies by 0.08 eV per atom and volumes by 2% on average. Its competing phases and elements may have used any of our builds. Put on one zero, their energies agreed within 0.13 meV per atom in nine of ten, but about one magnetic run in fifty ended in another state."}, "notes": ["A learned potential took the relaxation's first steps, and DFT finished it. No distortion of lower symmetry was looked for, except any that an order of spins or orbitals brings, so the crystal may be unstable against one.", "The values with spin–orbit coupling rest on a further run, with no atom moved and the spins started along c. All the others leave it out.", "The hull is built from a list of measured and predicted phases of these elements, in the same method. Most of those were relaxed by a learned potential and then loosely by DFT, which in a few left the potential's cell as it was.", "In our tests the cohesive energies of 22 transition metals missed by 0.4 eV per atom on average, and a compound carries its elements' errors in proportion.", "The states at the Fermi level are averaged over about 0.1 eV.", "Our list of phases has no other structure of this formula, so none was compared.", "r²SCAN puts grey tin, the reference for Sn, about 0.1 eV per atom too far below white tin, the metal (against the real difference in Mehl et al., arXiv:2010.07168). So a metal's formation energy can be about 0.1 eV too high for each Sn atom, as our fit to measured intermetallics also finds, with a wide scatter. That changes its energy above the hull only where elemental Sn is a competing phase.", "r²SCAN can give a metal moments that are too large, or that the real one lacks, and can choose the wrong order."], "caution": "Some of these results are doubtful; see the notes after them.", "structure": {"cell": {"a": 4.27, "c": 6.827}, "sites": [["Mn", "2a", 0, 0, 0], ["Ru", "2c", 0, 0.5, 0.25], ["Pd", "2d", 0, 0.5, 0.75], ["Sn", "2b", 0, 0, 0.5]], "relaxed_in": "r²SCAN", "before_relaxation": {"source": "a calculated one from the Alexandria database", "space_group": "F-43m", "cell": {"a": 6.333}, "sites": [["Mn", "4a", 0, 0, 0], ["Ru", "4c", 0.25, 0.25, 0.25], ["Pd", "4d", 0.75, 0.75, 0.75], ["Sn", "4b", 0.5, 0.5, 0.5]]}}, "values": {"formation_energy_eV_per_atom": -0.343, "energy_above_hull_meV_per_atom": 31, "cohesive_energy_eV_per_atom": 4.56, "band_gap_eV": 0.0, "states_at_fermi_level_per_eV_per_atom": 0.21, "unenhanced_sommerfeld_coefficient_mJ_per_K2_per_mol_of_atoms": 0.49, "density_g_per_cm3": 10.17, "volume_Å3_per_atom": 15.56, "magnetic_order": "antiferromagnetic", "kind_of_order_is_decided_in_this_method": true, "net_moment_μB_per_formula_unit": 0.0, "formation_energy_with_spin_orbit_eV_per_atom": -0.34, "band_gap_with_spin_orbit_eV": 0.0, "states_at_fermi_level_with_spin_orbit_per_eV_per_atom": 0.21, "dimensions_of_bonding": 3, "is_polar": false, "nearest_neighbours_Å": {"Mn–Pd": 2.73, "Mn–Ru": 2.73, "Ru–Sn": 2.73}, "neighbours": {"Mn": "4 Ru at 2.73 Å, 4 Pd at 2.73 Å and 4 Sn at 3.02 Å", "Ru": "4 Mn at 2.73 Å, 4 Sn at 2.73 Å and 4 Pd at 3.02 Å", "Pd": "4 Mn at 2.73 Å, 4 Sn at 2.73 Å and 4 Ru at 3.02 Å", "Sn": "4 Ru at 2.73 Å, 4 Pd at 2.73 Å and 4 Mn at 3.02 Å"}, "lowest_mixture_of_other_formulas": [{"formula": "Pd2MnSn", "space_group": "Fm-3m", "share_of_atoms": 0.5, "formation_energy_eV_per_atom": -0.529, "structure_is_from": "the Materials Project"}, {"formula": "Ru2MnSn", "space_group": "Fm-3m", "share_of_atoms": 0.5, "formation_energy_eV_per_atom": -0.219, "structure_is_from": "the Materials Project"}], "energy_above_that_mixture_meV_per_atom": 31}, "notes_on_the_results": {"notes": ["The crystal's relaxation began in space group F-43m with 4 atoms in the primitive cell, and didn't keep that symmetry.", "The formation energy is relative to antiferromagnetic δ-Mn (lower in r²SCAN than its usual form), hcp Ru, fcc Pd (ferromagnetic in r²SCAN, unlike the real metal; the moments lower that metal by about 10 meV per Pd atom) and grey Sn.", "Against the structure on which the magnetic orders were first compared, the lowest one's relaxation strains the crystal by up to 8.0%.", "Its electrons could fill whole bands, but these overlap the next by at least 0.95 eV."]}, "run_times": {"relaxation_and_ground_state": ["The learned potential PET-OMat, first guess at the structure, which DFT may not use (4 atoms): 10 s on 4 vCPUs (AMD EPYC).", "r²SCAN single point, 9 runs (spin-polarised): from 7 s (4 atoms, 5×5×5 k-mesh) to 73 s (8 atoms, 720 k-points) on 4 vCPUs (Intel Xeon), summing to 3.8 min.", "r²SCAN single point, 4 runs (spin-polarised): from 10 s (16 atoms, 256 k-points, light settings) to 34 s (16 atoms, 864 k-points) on 16 vCPUs, summing to 91 s.", "r²SCAN relaxation (4 atoms, 9×9×9 k-mesh, spin-polarised, 4 steps): 28 s on 4 vCPUs (Intel Xeon).", "r²SCAN relaxation, 7 runs (spin-polarised): from 7 s (8 atoms, 294 k-points, 2 steps) to 61 s (8 atoms, 294 k-points, 10 steps) on 16 vCPUs, summing to 2.7 min.", "r²SCAN single point with band energies (8 atoms, 1,728 k-points, bands at 179 k-points, spin-polarised): 29 s on 16 vCPUs (AMD EPYC).", "r²SCAN single point with density of states (8 atoms, 245 k-points, 1,960-point k-mesh for the density of states, spin-polarised): 12 s on 16 vCPUs (AMD EPYC).", "r²SCAN+SOC single point with density of states (8 atoms, 245 k-points, 1,960-point k-mesh for the density of states): 27 s on 16 vCPUs (AMD EPYC).", "Together these used 1.7 vCPU-hours."]}}